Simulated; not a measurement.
{"formula": "Rh2TaSi", "space_group": "I4/mmm", "property": "optical response and colour of a metal", "method": {"name": "r²SCAN", "program": "dft", "known_error": "In our tests on 21 metals, its reflectance near 633 nm missed the measured one by 4 percentage points in the median, but by 19 to 28 in copper, TiN and AuAl₂, and in an earlier test by 38 in VN."}, "notes": ["The spectrum is that of independent particles, without local fields or spin–orbit coupling. The free electrons' damping isn't calculated, but taken as 0.1 eV. The transitions between bands are smeared by 0.1 eV, and their lifetimes, which would smooth peaks and dips, are left out.", "A reflectance is a flat surface's at normal incidence, and the colour is that of its mirror reflection in daylight. They and ε are means over polarisations. The film is free-standing and has that mean ε, and the sunlight is AM1.5G. The sphere is far smaller than the wavelength, and a value for a range is a mean over photon energy.", "The lowest plasmon is taken as the first energy at which ε₁ rises through zero with an ε₂ under 2, or under 5 if that zero is sharp. The strongest peak of energy loss can lie far higher. Over 8 eV ε₁ often grazes zero, so the plasmon can be many eV wide, and another zero could have counted. Its energy hasn't been tested against measurement."], "structure": {"cell": {"a": 3.881, "c": 7.579}, "sites": [["Rh", "4d", 0, 0.5, 0.25], ["Ta", "2a", 0, 0, 0], ["Si", "2b", 0, 0, 0.5]], "relaxed_in": "r²SCAN", "starting_structure": "a guess, made by putting other elements into a known structure and scaling its cell"}, "values": {"unscreened_plasma_energy_of_free_electrons_eV": 4.46, "least_unscreened_plasma_energy_over_polarisations_eV": 4.3, "polarisation_of_plasmon_and_onset": "none, as they are those of the mean ε", "lowest_plasmon_eV": 17.03, "interband_onset_eV": null, "reflectance_percent": {"450 nm": 50, "550 nm": 52, "633 nm": 50, "650 nm": 50}, "permittivity_at_633_nm": {"ε1": 8.0, "ε2": 23}, "interband_ε2": {"0.5 eV": 23, "0.75 eV": 26, "1 eV": 32, "1.25 eV": 26, "1.5 eV": 26, "2 eV": 22, "3 eV": 22, "5 eV": 16}, "colour_CIELAB": {"L*": 77, "a*": -1, "b*": 1, "C*": 1}, "sunlight_absorbed_by_an_opaque_piece_percent": 46, "daylight_through_a_10_nm_film_percent": 20, "width_of_hyperbolic_range_eV": 0.0, "absorption_of_a_small_sphere_in_water_um2_per_um3": {"400 to 700 nm": 9.6, "700 to 1350 nm": 4.5}, "mean_interband_ε2_from_800_to_2500_nm": 27}, "ground_state": {"method": "r²SCAN", "program": "dft", "energy_above_hull_meV_per_atom": 159, "magnetic_order": "none"}, "notes_on_the_results": {"notes": ["The free electrons' plasma energy is 4.46 eV (4.3 across c and 4.8 along c). The mean ε₁ first rises through zero at 0.70 eV, but with an ε₂ of 31 that is too damped to count as a plasmon. The lowest zero that is sharp, or has little loss, is the plasmon at 17.03 eV.", "Up to 8 eV, the mean ε₂ of the transitions between bands has local peaks of 32 at 1.0 eV and 18 at 4.3 eV. It is already over 1 at 0.3 eV, the lowest energy that is looked at, so no onset is given. A clear window, in which it stays under 1 just above the plasmon, is looked for only where the plasmon lies under 5 eV.", "At 633 nm, by axis, ε is 9.4 + 16i across c and 5.3 + 36i along c. Depending on the polarisation, it reflects 45% across c and 61% along c, a contrast of 16 points.", "The absorption of a small sphere of it in water has no strong, clear peak between 0.5 and 5 eV, but rises to 34 μm² per μm³ by 5 eV. The sphere's plasmon needs ε₁ near −3.5 and a small ε₂.", "From 2.13 eV to 2.50 eV, ε₁ is negative for one polarisation and positive for another, and that is the widest of several such stretches. But to count as hyperbolic it has to be larger in size than ε₂ in both, and no such range is 0.05 eV wide. Within that stretch it comes nearest at 2.36 eV, where ε is 11 + 20i across c and −3.4 + 23i along c."]}, "run_times": {"this_property": ["r²SCAN single point with independent-particle optics (4 atoms, 1,024 k-points, 60 bands, k·p interpolation between the k-points): 46 s on 4 vCPUs (AMD EPYC)."]}}